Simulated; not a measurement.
{"formula": "Rb4LiNp3O12", "space_group": "Im-3m", "property": "relaxed structure and formation energy", "method": {"name": "r²SCAN", "program": "dft", "known_error": "On compounds of Pa to Cm in our tests, with or without rVV10, it missed over 50 measured formation enthalpies by 0.07 to 0.08 eV per atom and 147 volumes by 2.2% on average."}, "notes": ["A learned potential took the relaxation's first steps, and DFT finished it. No distortion of lower symmetry was looked for, except any that an order of spins or orbitals brings, so the crystal may be unstable against one.", "The values with spin–orbit coupling rest on a further run, with no atom moved and the spins started along c. All the others leave it out. With Pa to Cm we haven't tested the coupling's effect on the formation energy against measurement, and it can differ much between functionals and between programs.", "The hull is built from a list of measured and predicted phases of these elements, in the same method. Most of those were relaxed by a learned potential and then loosely by DFT, which in a few left the potential's cell as it was.", "In our tests the cohesive energies of Th to Cm missed by up to 1 eV per atom.", "A label such as O1 counts that element's sites, in the structure's order.", "The formation energy is relative to bcc Rb, bcc Li, α-Np and O₂ molecules.", "Our list of phases has no other structure of this formula, so none was compared.", "A partly filled 5f shell has several states in r²SCAN, and a calculation can end in one that is up to 0.1 eV per atom above the lowest, with another gap and another ranking of the magnetic orders.", "The moments on neptunium are the spins alone, without the orbital moment, which opposes the spin and is usually as large or larger. The real moments on neptunium, and their order, may be quite different, or they may vanish.", "Neptunium has no stable isotope, so this crystal is radioactive.", "With spin–orbit coupling a gap in r²SCAN is usually too narrow, so it needn't be nearer the real one than the gap without.", "r²SCAN can choose the wrong magnetic order, or give one to a crystal that really has none."], "caution": "Some of these results are doubtful; see the notes after them.", "structure": {"cell": {"a": 8.61}, "sites": [["Rb", "8c", 0.25, 0.25, 0.25], ["Li", "2a", 0, 0, 0], ["Np", "6b", 0, 0.5, 0.5], ["O", "12d", 0.25, 0, 0.5], ["O", "12e", 0.282, 0, 0]], "relaxed_in": "r²SCAN", "before_relaxation": {"source": "a calculated one from the Alexandria database", "space_group": "Im-3m", "cell": {"a": 8.682}, "sites": [["Rb", "8c", 0.25, 0.25, 0.25], ["Li", "2a", 0, 0, 0], ["Np", "6b", 0, 0.5, 0.5], ["O", "12d", 0.25, 0, 0.5], ["O", "12e", 0.2813, 0, 0]]}}, "values": {"formation_energy_eV_per_atom": -2.696, "energy_above_hull_meV_per_atom": 6, "cohesive_energy_eV_per_atom": 5.28, "band_gap_eV": 0.53, "density_g_per_cm3": 6.51, "volume_Å3_per_atom": 15.96, "magnetic_order": "antiferromagnetic", "kind_of_order_is_decided_in_this_method": true, "net_moment_μB_per_formula_unit": 0.0, "formation_energy_with_spin_orbit_eV_per_atom": -2.734, "band_gap_with_spin_orbit_eV": 0.37, "dimensions_of_bonding": 3, "is_polar": false, "nearest_neighbours_Å": {"Np–O": 1.88, "Li–O": 2.43, "Rb–O": 3.04}, "neighbours": {"Rb": "12 O (6 at 3.04 and 6 at 3.06 Å) [RbO₁₂ cuboctahedron]", "Li": "6 O at 2.43 Å [LiO₆ octahedron]", "Np": "6 O (2 at 1.88 and 4 at 2.15 Å, the nearest two 180° apart) [NpO₆ octahedron, uneven bonds]", "O1": "2 Np at 2.15 Å (180° apart) and 4 Rb at 3.04 Å", "O2": "1 Np at 1.88 Å, 1 Li at 2.43 Å and 4 Rb at 3.06 Å"}, "shortest_distances_of_other_pairs_Å": {"Rb–Li": 3.73, "Rb–Np": 3.73}, "lowest_mixture_of_other_formulas": [{"formula": "Rb2NpO4", "space_group": "I4/mmm", "share_of_atoms": 0.438, "formation_energy_eV_per_atom": -2.708, "structure_is_from": "the Materials Project"}, {"formula": "Rb2Np2O7", "space_group": "Imma", "share_of_atoms": 0.412, "formation_energy_eV_per_atom": -2.879, "structure_is_by_analogy": true}, {"formula": "Li4NpO5", "space_group": "I4/m", "share_of_atoms": 0.125, "formation_energy_eV_per_atom": -2.626, "structure_is_from": "the Materials Project"}, {"formula": "O2", "space_group": "C2/m", "share_of_atoms": 0.025, "formation_energy_eV_per_atom": -0.028, "structure_is_from": "the Materials Project"}], "energy_above_that_mixture_meV_per_atom": 6}, "notes_on_the_results": {"notes": ["Through its 6 O, Li shares corners with 6 Np. Through its 6 O, Np shares corners with 2 Li and 4 Np (Np–O–Np 180°). That count leaves out Rb.", "The starting structure's symmetry leaves electrons in a partly filled degenerate level, so strains that split it were tried too, and led to this state.", "Spin–orbit coupling, which the search of orders leaves out, splits an f shell's levels by itself, so the real crystal may gain nothing by distorting.", "A distortion to a lower symmetry shifts atoms by up to 0.06 Å, which is averaged out in the structure that is given. Before that averaging, 1/3 of Np has 6 O (2 at 1.88 and 4 at 2.09 Å) and 2/3 has 6 O (2 at 1.88, 2 at 2.15 and 2 at 2.22 Å).", "Whether the band gap is direct is left open, since the calculated cell is nearly 4 copies of a smaller one, whose bands it folds together. r²SCAN puts the filled 5f levels of neptunium too high and the empty ones too low, so the real gap may be much wider than r²SCAN's, as it was by 1.5 to 2 eV in our tests of three dioxides.", "Spin–orbit coupling changes the gap by at most a third, and on average narrows the direct gaps by under a third of the least one, so the bands are taken not to be inverted by it."]}, "run_times": {"relaxation_and_ground_state": ["The learned potential PET-OMat, first guess at the structure, which DFT may not use (20 atoms): 10 s on 4 vCPUs (AMD EPYC).", "r²SCAN single point, 14 runs (20 atoms): from 22 s (5×5×5 k-mesh, light settings) to 2.0 min (4×4×4 k-mesh, spin-polarised, light settings) on 4 vCPUs (Intel Xeon), summing to 16 min.", "r²SCAN single point, 30 runs (spin-polarised): from 14 s to 3.8 min (both of those: 40 atoms, 54 k-points, light settings) on 16 vCPUs, summing to 28 min.", "r²SCAN relaxation, 3 runs (20 atoms, 5×5×5 k-mesh, spin-polarised): from 29 s (5 steps) to 4.3 min (12 steps) on 16 vCPUs, summing to 6.1 min.", "r²SCAN single point with band energies, 3 runs (20 atoms, spin-polarised): from 13 s (32 k-points, bands at 11 k-points) to 52 s (108 k-points, bands at 97 k-points) on 16 vCPUs, summing to 85 s.", "r²SCAN+SOC single point with band energies, 2 runs (20 atoms, 32 k-points): 2.6 min (bands at 11 k-points) and 8.0 min (with a search for the band edges over many further k-points) on 16 vCPUs (Intel Xeon).", "Together these used 13 vCPU-hours."]}}